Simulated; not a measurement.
{"formula": "La2Rh2Ga", "space_group": "C2/c", "property": "relaxed structure and formation energy", "method": {"name": "r²SCAN", "program": "dft", "known_error": "On alloys and other crystals with few anions or none in our tests, it missed measured formation enthalpies by 0.05 eV per atom and volumes by 1.5% on average. Its competing phases and elements may have used any of our builds. Put on one zero, their energies agreed within 0.13 meV per atom in nine of ten, but about one magnetic run in fifty ended in another state."}, "notes": ["A learned potential took the relaxation's first steps, and DFT finished it. No distortion of lower symmetry was looked for, except any that an order of spins or orbitals brings, so the crystal may be unstable against one.", "The hull is built from a list of measured and predicted phases of these elements, in the same method. Most of those were relaxed by a learned potential and then loosely by DFT, which in a few left the potential's cell as it was.", "In our tests the cohesive energies of 22 transition metals missed by 0.4 eV per atom on average, and a compound carries its elements' errors in proportion.", "The states at the Fermi level are averaged over about 0.1 eV.", "The formation energy is relative to double hcp La, fcc Rh and α-Ga."], "values": {"formation_energy_eV_per_atom": -0.853, "energy_above_hull_meV_per_atom": 2, "cohesive_energy_eV_per_atom": 5.17, "band_gap_eV": 0.0, "states_at_fermi_level_per_eV_per_atom": 0.45, "unenhanced_sommerfeld_coefficient_mJ_per_K2_per_mol_of_atoms": 1.06, "density_g_per_cm3": 8.34, "volume_Å3_per_atom": 22.03, "magnetic_order": "none", "dimensions_of_bonding": 3, "is_polar": false, "nearest_neighbours_Å": {"Rh–Ga": 2.59, "La–Rh": 2.92}, "neighbours": {"La": "6 Rh at 2.92 to 3.33 Å, 4 Ga at 3.31 to 3.49 Å and 5 La at 3.63 to 3.76 Å", "Rh": "2 Ga at 2.59 and 2.62 Å, 2 Rh at 2.82 and 3.03 Å and 6 La at 2.92 to 3.33 Å", "Ga": "4 Rh (2 at 2.59 and 2 at 2.62 Å) and 8 La at 3.31 to 3.49 Å [distorted icosahedron]"}, "lowest_mixture_of_other_formulas": [{"formula": "LaRhGa", "space_group": "Pnma", "share_of_atoms": 0.6, "formation_energy_eV_per_atom": -0.883, "structure_is_by_analogy": true}, {"formula": "LaRh", "space_group": "P6_3/mmc", "share_of_atoms": 0.4, "formation_energy_eV_per_atom": -0.812, "structure_is_from": "Alexandria"}], "energy_above_that_mixture_meV_per_atom": 2}, "structure": {"cell": {"a": 10.199, "b": 5.664, "c": 7.926, "beta": 105.82}, "sites": [["La", "8f", 0.1465, 0.1545, 0.1488], ["Rh", "8f", 0.13, 0.3646, 0.5106], ["Ga", "4e", 0, 0.6348, 0.25]], "relaxed_in": "r²SCAN", "before_relaxation": {"source": "a calculated one from the Alexandria database", "space_group": "C2/c", "cell": {"a": 10.308, "b": 5.666, "c": 7.907, "beta": 105.1}, "sites": [["La", "8f", 0.1462, 0.1516, 0.1488], ["Rh", "8f", 0.1312, 0.3657, 0.5086], ["Ga", "4e", 0, 0.6376, 0.25]]}}, "notes_on_the_results": {"notes": ["Another structure of this formula, one from OQMD in space group Cmce, lies 19 meV per atom above the crystal.", "The relaxed crystal is itself among the listed phases, one from Alexandria.", "No lower state came from starting with parallel spins."]}, "run_times": {"relaxation_and_ground_state": ["The learned potential PET-MAD, first guess at the structure, which DFT may not use (10 atoms): 13 s on 4 vCPUs (AMD EPYC).", "r²SCAN single point, 2 runs (10 atoms): 17 s (48 k-points, spin-polarised) and 18 s (192 k-points, light settings) on 4 vCPUs (AMD EPYC).", "r²SCAN single point, 3 runs (10 atoms): from 7 s (192 k-points, spin-polarised, light settings) to 13 s (400 k-points) on 16 vCPUs (AMD EPYC), summing to 32 s.", "r²SCAN relaxation (10 atoms, 192 k-points, 7 steps): 20 s on 16 vCPUs (AMD EPYC).", "r²SCAN single point with band energies (10 atoms, 200 k-points, bands at 297 k-points): 21 s on 16 vCPUs (AMD EPYC).", "Together these used 23 vCPU-minutes."]}}